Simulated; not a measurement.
{"formula": "Ce(SO4)2·4H2O", "space_group": "Fddd", "property": "effective masses", "method": {"name": "r²SCAN+rVV10 without spin–orbit coupling or phonons, as the bare bands' conductivity masses, averaged over each edge's carriers at 300 K", "program": "The DFT code and BoltzTraP2 26.3.1"}, "notes": ["The layers lie in the ab plane.", "A carrier's mass is the harmonic mean over directions.", "The distance to the next band is the least at one k-point, among the states within 0.1 eV of the edge.", "A density-of-states mass gives the effective density of states at 300 K, and can lie under the conductivity mass where a band isn't parabolic.", "Values are capped at 50 mₑ. A heavier mass is only rough, and the interpolation's noise can make it far too light.", "Coordinates of k are in the reciprocal axes of the conventional cell.", "The remaining notes are on the crystal's structure and ground state.", "The gap in r²SCAN+rVV10 is typically 20 to 30% too narrow, by our tests."], "caution": "Some of these results are doubtful; see the notes after them.", "values": {"electron_mass_mₑ": "over 50", "electron_masses_by_direction_mₑ": {"along b": "over 50", "along a": "over 50", "along c": "over 50"}, "electron_mass_within_layers_mₑ": "over 50", "electron_density_of_states_mass_mₑ": 38, "effective_density_of_conduction_states_at_300_K_per_cm3": 6e+21, "conduction_bottom_at": "Γ", "distance_to_the_next_conduction_band_eV": 0.0, "hole_mass_mₑ": 11, "hole_masses_by_direction_mₑ": {"along c": 7.4, "along a": 12, "along b": 21}, "hole_mass_within_layers_mₑ": 16, "hole_density_of_states_mass_mₑ": 16, "effective_density_of_valence_states_at_300_K_per_cm3": 1.6e+21, "valence_top_at": "near k = (0, 0.85, 0)", "distance_to_the_next_valence_band_eV": 0.0}, "structure": {"origin_choice": 2, "cell": {"a": 5.504, "b": 12.199, "c": 26.688}, "sites": [["Ce", "8a", 0.125, 0.125, 0.125], ["H", "32h", 0.0535, 0.0042, 0.3045], ["H", "32h", 0.1228, 0.3485, 0.9781], ["S", "16g", 0.125, 0.125, 0.4319], ["O", "32h", 0.0931, 0.3589, 0.7128], ["O", "32h", 0.0999, 0.0274, 0.8511], ["O", "32h", 0.1064, 0.3151, 0.3053]], "relaxed_in": "r²SCAN+rVV10", "starting_structure": "a calculated one from the Materials Project"}, "ground_state": {"method": "r²SCAN+rVV10", "program": "dft", "energy_above_hull_meV_per_atom": 0, "magnetic_order": "none"}, "notes_on_the_results": {"notes": ["Electrons, whose edge lies at Γ: 91 mₑ along b, 360 along a and 1500 along c, with a harmonic mean of 210. Within the layers the mass runs from 91 mₑ along b to 360 along a, with a harmonic mean of 150. Their density-of-states mass, with all bands and valleys, is 38.4 mₑ. At the edge's own wavevector, the next band lies 0.01 eV higher. Among the states within 0.1 eV of the edge, that vertical distance falls to zero.", "With spin–orbit coupling the conduction bottom is at a point near k = (0, 0.42, 1), so the electrons' masses may differ from these.", "The gap of these bands, 1.46 eV, is well under HSE06's with spin–orbit coupling, 2.56, so their edges may be other states than the real ones, or have other shapes.", "The conduction band may be cerium's 4f, which r²SCAN misplaces.", "The remaining notes are on the crystal's structure and ground state.", "One compound that might be among its lowest competing phases, Ce₂(SO₄)₃·4H₂O (space group P2_1/c, with 116 atoms in its primitive cell), went uncalculated, so the energy above the hull may be too low."], "on_the_method": {"known_error": "We have no test on bands as narrow as its electrons' and holes', whose masses depend strongly on the functional, and whose real carriers often hop as small polarons."}}, "run_times": {"this_property": ["r²SCAN+rVV10 single point with band energies, 5 runs (46 atoms, 20 k-points): from 29 s (bands at 42 k-points) to 88 s (bands at 320 k-points) on 16 vCPUs (AMD EPYC), summing to 5.1 min.", "r²SCAN+rVV10 single point with band energies (46 atoms, 20 k-points, bands at 1 k-point): 59 s on 4 vCPUs (AMD EPYC).", "BoltzTraP2, band interpolation and Boltzmann transport (46 atoms, 26 bands, 324 irreducible k-points): 10 s on 4 vCPUs (AMD EPYC).", "Together these used 86 vCPU-minutes."]}}